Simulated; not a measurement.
{"formula": "LaZn3P3", "space_group": "P6_3/mmc", "property": "phonon spectrum", "method": {"name": "harmonic phonons by finite displacements in r²SCAN", "program": "Our DFT code for the forces and phonopy 4.13 for the interpolation, with our own scripts for the force constants and sums", "known_error": "In our tests of r²SCAN, 11 of 136 crystals with a measured structure had an imaginary mode, and in 7 crystals whose lowest mode was at 20i to 73i cm⁻¹, VASP's lay within 9 cm⁻¹ of it."}, "notes": ["The force constants are from frozen waves at 4 distinct wavevectors, on a superlattice that is at least 8 Å across.", "The LO–TO splitting is from Born charges and ε∞ found by perturbation theory in our DFT code with r²SCAN.", "The zone's boundary is listed only where a wave doubles the cell.", "The dispersion's lines are in the reciprocal axes of the conventional cell, and run from Γ up to the wave that doubles the primitive cell. A point with * is interpolated, which is least sure for the lowest branches, and can make a real mode imaginary. At ζ = 0 the longitudinal modes have their shift for that direction. On a superlattice under 10 Å across, a low mode with * can be off by half or more, as one was in our test of HfVGe.", "A negative frequency is an imaginary one."], "caution": "Some of these results are doubtful; see the notes after them.", "values": {"has_imaginary_modes": true, "most_imaginary_frequency_cm-1": -23, "most_imaginary_at": "Γ", "highest_frequency_cm-1": 354, "optical_frequencies_at_gamma_cm-1": [-23, -23, -21, -21, 34, 34, 53, 58, 74, 74, 84, 84, 85, 100, 100, 102, 102, 103, 152, 171, 189, 213, 250, 250, 250, 250, 265, 265, 266, 266, 270, 270, 282, 323, 323, 323, 323, 343, 354], "frequencies_at_zone_boundary_cm-1": {"A": [-22, -22, -22, -22, 22, 22, 22, 22, 43, 43, 67, 67, 79, 79, 79, 79, 101, 101, 101, 101, 131, 131, 183, 183, 250, 250, 250, 250, 265, 265, 265, 265, 270, 270, 282, 282, 323, 323, 323, 323, 354, 354], "M": [59, 61, 69, 69, 80, 81, 90, 94, 97, 101, 102, 104, 105, 106, 116, 126, 134, 146, 149, 155, 172, 173, 206, 207, 231, 233, 234, 234, 262, 262, 273, 274, 296, 302, 313, 321, 323, 326, 333, 333, 335, 335], "L": [60, 60, 69, 69, 80, 80, 92, 92, 100, 100, 103, 103, 105, 105, 120, 120, 141, 141, 153, 153, 172, 172, 206, 206, 231, 231, 234, 234, 262, 262, 274, 274, 298, 298, 317, 317, 325, 325, 333, 333, 335, 335]}, "dispersion_cm-1": {"(ζ, 0, 0)": {"ζ = 0": [-23, -23, -21, -21, 0, 0, 0, 34, 34, 53, 58, 74, 74, 84, 84, 85, 100, 101, 102, 102, 103, 152, 171, 189, 213, 249, 250, 250, 265, 265, 266, 266, 270, 270, 282, 295, 323, 323, 323, 341, 343, 354], "ζ = 1/4*": [49, 50, 52, 52, 61, 70, 74, 78, 84, 89, 93, 99, 102, 108, 112, 116, 119, 119, 132, 135, 137, 144, 174, 178, 221, 234, 236, 244, 260, 261, 264, 264, 284, 292, 298, 310, 329, 329, 331, 336, 337, 339], "ζ = 1/2": [59, 61, 69, 69, 80, 81, 90, 94, 97, 101, 102, 104, 105, 106, 116, 126, 134, 146, 149, 155, 172, 173, 206, 207, 231, 233, 234, 234, 262, 262, 273, 274, 296, 302, 313, 321, 323, 326, 333, 333, 335, 335]}, "(ζ, ζ, 0)": {"ζ = 0": [-23, -23, -21, -21, 0, 0, 0, 34, 34, 53, 58, 74, 74, 84, 84, 85, 100, 101, 102, 102, 103, 152, 171, 189, 213, 249, 250, 250, 265, 265, 266, 266, 270, 270, 282, 295, 323, 323, 323, 341, 343, 354], "ζ = 1/3*": [61, 61, 79, 79, 104, 104, 104, 104, 116, 116, 117, 118, 122, 122, 127, 128, 145, 145, 152, 152, 153, 153, 202, 202, 229, 229, 235, 235, 290, 290, 291, 291, 291, 291, 295, 295, 317, 317, 318, 318, 350, 350], "ζ = 1/2": [59, 61, 69, 69, 80, 81, 90, 94, 97, 101, 102, 104, 105, 106, 116, 126, 134, 146, 149, 155, 172, 173, 206, 207, 231, 233, 234, 234, 262, 262, 273, 274, 296, 302, 313, 321, 323, 326, 333, 333, 335, 335]}, "(0, 0, ζ)": {"ζ = 0": [-23, -23, -21, -21, 0, 0, 0, 34, 34, 58, 65, 74, 74, 84, 84, 85, 100, 100, 102, 102, 103, 152, 171, 189, 249, 249, 250, 250, 265, 265, 266, 266, 270, 270, 282, 282, 323, 323, 323, 323, 354, 354], "ζ = 1/4*": [-23, -23, -21, -21, 11, 11, 22, 31, 31, 56, 65, 75, 75, 75, 82, 82, 100, 100, 102, 102, 115, 145, 176, 187, 250, 250, 250, 250, 265, 265, 265, 265, 270, 270, 282, 282, 323, 323, 323, 323, 354, 354], "ζ = 1/2": [-22, -22, -22, -22, 22, 22, 22, 22, 43, 43, 67, 67, 79, 79, 79, 79, 101, 101, 101, 101, 131, 131, 183, 183, 250, 250, 250, 250, 265, 265, 265, 265, 270, 270, 282, 282, 323, 323, 323, 323, 354, 354]}}, "density_of_states": {"bin_width_cm-1": 20, "percent_of_modes": [0, 1, 6, 7, 9, 15, 6, 7, 4, 2, 1, 8, 2, 8, 6, 5, 11, 2], "percent_imaginary": 0.2}, "mean_frequency_cm-1": null, "zero_point_energy_meV_per_atom": null, "vibrational_entropy_J_per_K_mol_atoms": null, "isochoric_heat_capacity_J_per_K_mol_atoms": null}, "structure": {"cell": {"a": 4.048, "c": 20.195}, "sites": [["La", "2a", 0, 0, 0], ["Zn", "2c", "1/3", "2/3", 0.25], ["Zn", "4f", "1/3", "2/3", 0.6314], ["P", "2d", "1/3", "2/3", 0.75], ["P", "4f", "1/3", "2/3", 0.09]], "relaxed_in": "r²SCAN", "starting_structure": "a calculated one from the Materials Project"}, "ground_state": {"method": "r²SCAN", "program": "our DFT code", "energy_above_hull_meV_per_atom": 7, "magnetic_order": "none"}, "notes_on_the_results": {"notes": ["There are imaginary modes at 2 of the 4 wavevectors that were calculated. The lowest calculated mode is 23i cm⁻¹ at Γ. It has 62% of its kinetic energy on Zn and 32% on P, and moves the atoms mostly perpendicular to c. So the crystal would probably distort at 0 K, unless zero-point motion prevents it. Heat can make such a structure stable, which harmonic phonons can't show.", "The optical frequencies at Γ are without the shift of the longitudinal modes, which takes none above the highest.", "The sums over the modes don't count as values, since they need every mode to be real. With every imaginary mode, which is 0.2% of all, taken as a real one of the same size, the sums over the zone give a mean frequency of 186 cm⁻¹, a zero-point energy of 34.6 meV per atom, and at 298 K an entropy of 32.7 and a heat capacity of 23.0 J/(K·mol of atoms).", "The remaining notes are on the crystal's structure and ground state.", "The crystal lies 7 meV per atom above another structure of this formula, one built by analogy with a form of LaZn₃As₃, in space group Pnma.", "In r²SCAN, a gap as narrow as this crystal's is often half the real one, or less."]}, "run_times": {"this_property": ["Our DFT code, r²SCAN single point (14 atoms, 200 k-points): 22 s on 4 vCPUs (AMD EPYC).", "Our DFT code, r²SCAN single point, 29 runs: from 21 s (14 atoms, 200 k-points) to 75 s (28 atoms, 100 k-points) on 16 vCPUs, summing to 20 min.", "Our DFT code, r²SCAN DFPT permittivity and Born charges with their ground state (14 atoms, 128 k-points, 432-point k-mesh for the density and further k-points of its own for the field's response): 55 s on 16 vCPUs (AMD EPYC).", "phonopy, phonon spectrum and thermal properties from given force constants (14 atoms): 3 s on 4 vCPUs (AMD EPYC).", "phonopy, phonon density of states from given force constants (14 atoms): 2 s on 4 vCPUs (AMD EPYC).", "phonopy, phonon dispersion from given force constants (14 atoms): 2 s on 4 vCPUs (AMD EPYC).", "Together these used 5.7 vCPU-hours."]}}